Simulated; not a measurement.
{"formula": "SrEuAsBr", "space_group": "R3m", "property": "magnetic ground state among collinear orders", "method": {"name": "r²SCAN+rVV10", "program": "dft", "known_error": "On compounds whose moments are Eu's in our tests, it told rightly whether a magnet has a net moment or is an antiferromagnet in 40 of 65, gave a net moment to 25 of the 51 antiferromagnets, and gave moments to all 6 that have no magnetic order. Its competing phases and elements may have used any of our builds. Put on one zero, their energies agreed within 0.13 meV per atom in nine of ten, but about one magnetic run in fifty ended in another state."}, "notes": ["The moments are spins alone, and a site's is that within a sphere whose radius is about 0.4 of its atom's shortest bond.", "The polarisation is averaged over about 0.1 eV.", "r²SCAN can make the volume of a compound of divalent Eu 5% too small."], "caution": "Some of these results are doubtful; see the notes after them.", "structure": {"cell": {"a": 4.458, "c": 21.72}, "sites": [["Sr", "3a", 0, 0, 0], ["Eu", "3a", 0, 0, 0.479], ["As", "3a", 0, 0, 0.7421], ["Br", "3a", 0, 0, 0.239]], "relaxed_in": "r²SCAN+rVV10", "starting_structure": "a calculated one from the Open Quantum Materials Database"}, "values": {"magnetic_order": "ferromagnetic", "kind_of_order_is_decided_in_this_method": false, "net_moment_μB_per_formula_unit": 7.0, "magnetisation_T": 0.65, "site_moments_μB": {"Eu": 6.85, "As": -0.06}, "spin_polarisation_at_fermi_level_percent": 99, "whole_band_gap_of_the_insulating_spin_eV": 1.63, "list_of_orders": [{"order": "parallel spins", "energy_meV_per_magnetic_atom": 0}, {"order": "spins opposed in none of the Eu–Eu pairs at 4.46 Å and all at 7.69 Å", "energy_meV_per_magnetic_atom": 2.2}, {"order": "spins opposed in 2/3 of the Eu–Eu pairs at 4.46 Å and 2/3 at 7.69 Å", "energy_meV_per_magnetic_atom": 8.5}, {"order": "spins opposed in 2/3 of the Eu–Eu pairs at 4.46 Å and half at 7.69 Å", "energy_meV_per_magnetic_atom": 8.7}]}, "ground_state": {"method": "r²SCAN+rVV10", "program": "dft", "energy_above_hull_meV_per_atom": 7}, "notes_on_the_results": {"notes": ["By their coarse meshes of k-points, the list's energies can be several meV off.", "The magnetic order is undecided, since the lowest states are too close to rank with confidence. One of them has opposed spins and no net moment, and the values are for another.", "This is the lowest state found from five collinear starts. The list's distances and energies, per Eu, are from rougher runs with fewer k-points, on the structure relaxed from parallel spins. With the full k-points, and relaxed only where that promised a gain, the best other state lies 2.0 meV per Eu higher. The list leaves out further states, from +8.8 up.", "It is a half-metal, with its gap in the minority spin. r²SCAN puts europium's filled 4f states too high, which often closes a gap, and then makes its magnetic order and spin polarisation unreliable. In that functional the crystal's electrons nearly fill whole bands, so the real one may well be a semiconductor.", "r²SCAN+rVV10 can choose the wrong magnetic order in a metal."]}}